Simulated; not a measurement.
{"formula": "K2Os(NO)(NO2)2Cl3", "space_group": "P2_1/m", "property": "relaxed structure and formation energy", "method": {"name": "r²SCAN", "program": "dft", "known_error": "On oxides and halides in our tests, it missed measured formation enthalpies by 0.07 eV per atom and volumes by 1% on average. Its competing phases and elements may have used one too. Put on one zero, their energies agreed within 0.13 meV per atom in nine of ten, but about one magnetic run in fifty ended in another state."}, "notes": ["The values with spin–orbit coupling rest on a further run, with no atom moved. All the others leave it out.", "The hull is built from a list of measured and predicted phases of these elements, in the same method. Most of those were relaxed by a learned potential and then loosely by DFT, which in a few left the potential's cell as it was.", "In our tests the cohesive energies of 22 transition metals missed by 0.4 eV per atom on average, and a compound carries its elements' errors in proportion.", "A label such as K1 counts that element's sites, in the structure's order.", "The gap in r²SCAN is typically 20 to 30% too narrow, by our tests."], "structure": {"cell": {"a": 6.858, "b": 7.645, "c": 10.362, "beta": 102.24}, "sites": [["K", "2e", 0.1025, 0.25, 0.1274], ["K", "2e", 0.7187, 0.25, 0.466], ["Os", "2e", 0.3866, 0.25, 0.7652], ["N", "2e", 0.4991, 0.25, 0.9321], ["N", "4f", 0.1952, 0.057, 0.8024], ["Cl", "2e", 0.211, 0.25, 0.545], ["Cl", "4f", 0.3981, 0.5283, 0.2955], ["O", "2e", 0.5568, 0.25, 0.0451], ["O", "4f", 0.128, 0.5542, 0.719], ["O", "4f", 0.1521, 0.0511, 0.913]], "relaxed_in": "r²SCAN", "before_relaxation": {"source": "a measured one from the Crystallography Open Database", "space_group": "P-1", "cell": {"a": 6.943, "b": 7.573, "c": 10.26, "alpha": 90.4, "beta": 102.7, "gamma": 90.6}, "sites": [["K", "2i", 0.1109, 0.2535, 0.1295], ["K", "2i", 0.2662, 0.7488, 0.5233], ["Os", "2i", 0.3794, 0.2474, 0.7622], ["N", "2i", 0.177, 0.4319, 0.793], ["N", "2i", 0.197, 0.0491, 0.8028], ["N", "2i", 0.493, 0.255, 0.9325], ["Cl", "2i", 0.2135, 0.2325, 0.5392], ["Cl", "2i", 0.399, 0.9692, 0.2886], ["Cl", "2i", 0.4187, 0.5238, 0.2977], ["O", "2i", 0.098, 0.538, 0.707], ["O", "2i", 0.13, 0.931, 0.7218], ["O", "2i", 0.138, 0.45, 0.9065], ["O", "2i", 0.155, 0.042, 0.9143], ["O", "2i", 0.446, 0.736, 0.9527]]}}, "values": {"formation_energy_eV_per_atom": -0.955, "energy_above_hull_meV_per_atom": 87, "cohesive_energy_eV_per_atom": 3.98, "band_gap_eV": 2.65, "gap_is_direct": false, "least_direct_gap_eV": 2.75, "density_g_per_cm3": 3.11, "volume_Å3_per_atom": 18.96, "magnetic_order": "none", "formation_energy_with_spin_orbit_eV_per_atom": -0.953, "band_gap_with_spin_orbit_eV": 2.59, "least_direct_gap_with_spin_orbit_eV": 2.67, "dimensions_of_bonding": 3, "is_polar": false, "nearest_neighbours_Å": {"N–O": 1.15, "Os–N": 1.74, "Os–Cl": 2.34, "K–O": 2.77}, "neighbours": {"K1": "7 O (6 at 2.77 to 2.89 and 1 at 3.40 Å) and 2 Cl at 3.19 Å [1 more O at 3.66 Å]", "K2": "2 O at 2.81 Å (64° apart) and 6 Cl (5 at 3.23 to 3.30 and 1 at 3.74 Å) [2 more Cl at 3.86 Å]", "Os": "3 N (1 at 1.74 and 2 at 2.07 Å) and 3 Cl (1 at 2.34 and 2 at 2.42 Å) [OsN₃Cl₃ octahedron, uneven bonds, angles 88 to 95°]", "N1": "1 O at 1.15 Å and 1 Os at 1.74 Å (O–N–Os 174°)", "N2": "2 O at 1.23 and 1.24 Å (120° apart) and 1 Os at 2.07 Å", "Cl1": "1 Os at 2.34 Å and 2 K at 3.30 and 3.74 Å", "Cl2": "1 Os at 2.42 Å and 3 K (1 at 3.19, 1 at 3.23 and 1 at 3.29 Å)", "O1": "1 N at 1.15 Å and 1 K at 3.40 Å", "O2 and O3": "1 N at 1.23 to 1.24 Å and 2 K at 2.77 to 2.89 Å"}, "shortest_distances_of_other_pairs_Å": {"K–N": 3.29}, "lowest_mixture_of_other_formulas": [{"formula": "OsO4", "space_group": "C2/c", "share_of_atoms": 0.357, "formation_energy_eV_per_atom": -1.023, "structure_is_from": "the Materials Project"}, {"formula": "N2", "space_group": "Pa-3", "share_of_atoms": 0.191, "formation_energy_eV_per_atom": -0.016, "structure_is_from": "the Materials Project"}, {"formula": "KCl3", "space_group": "Pnma", "share_of_atoms": 0.191, "formation_energy_eV_per_atom": -1.2, "structure_is_from": "our own calculations"}, {"formula": "KCl", "space_group": "Fm-3m", "share_of_atoms": 0.143, "formation_energy_eV_per_atom": -2.238, "structure_is_from": "the Materials Project"}, {"formula": "KNO3", "space_group": "Pnma", "share_of_atoms": 0.119, "formation_energy_eV_per_atom": -1.059, "structure_is_from": "the Materials Project"}], "energy_above_that_mixture_meV_per_atom": 87}, "measured": ["Measured at an unlisted temperature, in space group P-1: a = 6.943 Å, b = 7.573 Å, c = 10.260 Å, α = 90.40°, β = 102.70° and γ = 90.60° (Koordinatsionnaya Khimiya 17, 537, 1991; COD 1535334). The relaxed volume is 0.9% larger. The relaxed crystal is more symmetric than the measured one: its cell's shape differs by strains of up to 1.6%, and its atoms are displaced by up to 0.25 Å.", "Measured on K2OsN3Cl3O5 (P-1): volume 18.79 Å³/atom (diffraction)."], "notes_on_the_results": {"notes": ["DFT reaches this structure both by itself and after a learned potential has taken the relaxation's first steps. No distortion of lower symmetry was looked for, except any that an order of spins or orbitals brings, so the crystal may be unstable against one.", "The crystal's relaxation began in space group P-1 with 28 atoms in the primitive cell, and ended within 0.03 Å of the higher symmetry of space group P2_1/m.", "The formation energy is relative to bcc K, hcp Os, N₂ molecules, Cl₂ molecules and O₂ molecules.", "Another structure of this formula, a measured one (COD 1535334) in space group P-1, is level with the crystal, and has nearly the same volume.", "No moments survive from a start with parallel spins.", "The band gap is indirect, from a point near k = (0.5, 0.42, 0) to the zone-boundary point k = (0, 0, 0.5). The least direct gap lies at the zone-boundary point k = (0.5, 0, −0.5). Here k is in the reciprocal axes of the conventional cell."]}, "run_times": {"relaxation_and_ground_state": ["The learned potential PET-MAD, first guess at the structure, which DFT may not use (28 atoms): 18 s on 4 vCPUs (Intel Xeon).", "r²SCAN single point, 2 runs (28 atoms, spin-polarised): 14 s (18 k-points) and 19 s (24 k-points) on 16 vCPUs (AMD EPYC).", "r²SCAN single point (28 atoms, 12 k-points): 12 s on 4 vCPUs (AMD EPYC).", "r²SCAN relaxation, 4 runs (28 atoms): from 18 s (80 k-points, 2 steps) to 24 s (18 k-points, 11 steps) on 16 vCPUs (AMD EPYC), summing to 81 s.", "r²SCAN single point with band energies, 3 runs (28 atoms, 18 k-points): from 10 s (bands at 15 k-points) to 23 s (bands at 81 k-points) on 16 vCPUs (AMD EPYC), summing to 48 s.", "r²SCAN+SOC single point with band energies (28 atoms, 12 k-points, bands at 14 k-points): 33 s on 16 vCPUs (AMD EPYC).", "Together these used 54 vCPU-minutes."]}}